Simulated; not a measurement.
{"formula": "Rb2CuCl2F2", "space_group": "Immm", "property": "effective masses", "method": {"name": "r²SCAN without spin–orbit coupling or phonons, as the bare bands' conductivity masses, averaged over each edge's carriers at 300 K", "program": "The DFT code and BoltzTraP2 26.3.1"}, "notes": ["A carrier's mass is the harmonic mean over directions.", "The distance to the next band is the least at one k-point, among the states within 0.1 eV of the edge.", "The masses are averaged over magnetic domains.", "The moments are held in their order, which a real crystal may have lost at 300 K. Another order, even of nearly the same energy, can halve or double a heavy mass.", "Values are capped at 50 mₑ. A heavier mass is only rough, and the interpolation's noise can make it far too light.", "The remaining notes are on the crystal's structure and ground state.", "r²SCAN can choose the wrong magnetic order, or give one to a crystal that really has none."], "caution": "Some of these results are doubtful; see the notes after them.", "structure": {"cell": {"a": 4.047, "b": 5.014, "c": 15.032}, "sites": [["Rb", "4i", 0, 0, 0.3765], ["Cu", "2a", 0, 0, 0], ["Cl", "4i", 0, 0, 0.1506], ["F", "2b", 0, 0.5, 0.5], ["F", "2d", 0.5, 0, 0.5]], "relaxed_in": "r²SCAN", "starting_structure": "a calculated one from the Alexandria database"}, "values": {"electron_mass_mₑ": 4.8, "electron_masses_by_direction_mₑ": {"along a": 2.0, "along c": 11, "along b": 38}, "electron_density_of_states_mass_mₑ": 6.3, "effective_density_of_conduction_states_at_300_K_per_cm3": 3.9e+20, "distance_to_the_next_conduction_band_of_its_spin_eV": 3.97, "hole_mass_mₑ": 2.4, "hole_masses_by_direction_mₑ": {"along b": 0.92, "along a": 6.1, "along c": "over 50"}, "hole_density_of_states_mass_mₑ": 5.2, "effective_density_of_valence_states_at_300_K_per_cm3": 3e+20, "distance_to_the_next_valence_band_of_its_spin_eV": 0.4}, "ground_state": {"method": "r²SCAN", "program": "dft", "energy_above_hull_meV_per_atom": 50, "magnetic_order": "antiferromagnetic", "kind_of_order_is_decided_in_this_method": false}, "notes_on_the_results": {"notes": ["Holes: 0.92 mₑ along b, 6.13 along a and 900 along c, with a harmonic mean of 2.40. Their density-of-states mass, with all bands and valleys, is 5.20 mₑ. At the edge's own wavevector, the next band of its spin lies 0.48 eV lower. Among the states within 0.1 eV of the edge, that vertical distance falls to about 0.40 eV.", "The gap of these bands, 0.83 eV, is well under HSE06's, 3.59, but HSE06 can overstate the gaps of such compounds, so either may be the nearer.", "The magnetic cell is twice as large as the crystal's primitive cell. That folds the bands, so the next band can be the same one, brought from another wavevector.", "The remaining notes are on the crystal's structure and ground state.", "The crystal's relaxation began in space group I4/mmm with 7 atoms in the primitive cell, and didn't keep that symmetry.", "Against the structure on which the magnetic orders were first compared, the lowest one's relaxation strains the crystal by up to 11.3%.", "The magnetic order is in doubt, since the runs that ranked the orders may have filled the orbitals differently.", "Without a U, the gap in r²SCAN of a compound with moments on an open d shell can be several times too narrow."], "on_the_method": {"known_error": "We have no test on magnets or on bands as narrow as its electrons', whose masses depend strongly on the functional, and whose real carriers often hop as small polarons."}}, "run_times": {"this_property": ["r²SCAN single point with band energies, 5 runs (14 atoms, 288 k-points, spin-polarised): from 27 s (bands at 76 k-points) to 64 s (bands at 293 k-points) on 16 vCPUs, summing to 4.2 min.", "BoltzTraP2, band interpolation and Boltzmann transport (14 atoms, 6 bands, 387 irreducible k-points): 4 s on 4 vCPUs (AMD EPYC).", "Together these used 67 vCPU-minutes."]}}